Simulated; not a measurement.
{"formula": "SrLaAgTeSe2", "space_group": "Cmcm", "property": "refractive index and optical absorption", "method": {"name": "r²SCAN+rVV10 by independent particles, moved to HSE06's gap, without excitons, local fields, phonons or spin–orbit coupling", "program": "dft", "known_error": "In our tests on 54 crystals with direct gaps over 1.2 eV, it missed the refractive index measured below the gap by 3% on average, while Abbe numbers were about a quarter too high, and absorption near the edge was often only half the measured."}, "notes": ["If p, d or f levels of Te form a band edge, spin–orbit coupling mixes them, which can brighten a weak or forbidden transition, though not one that parity forbids, and can shrink the spread between polarisations. r²SCAN+rVV10 misplaces the f levels of La, so the transitions from or to them are unreliable.", "The onsets share the error of HSE06's gap. In our tests on 80 compounds of Cu or Ag, HSE06 missed the measured gap by 0.35 eV on average, and was usually too narrow.", "Coordinates of k are in the reciprocal axes of the conventional cell.", "The remaining notes are on the crystal's structure and ground state.", "r²SCAN+rVV10 puts Cu's and Ag's filled d levels too high, so such a compound's gap is typically 0.6 to 1.1 eV too narrow, and can close.", "With spin–orbit coupling a gap in r²SCAN+rVV10 is usually too narrow, so it needn't be nearer the real one than the gap without."], "caution": "Some of these results are doubtful; see the notes after them.", "structure": {"cell": {"a": 4.311, "b": 14.296, "c": 11.625}, "sites": [["Ag", "4c", 0, 0.4795, 0.25], ["Sr", "4c", 0, 0.7777, 0.25], ["La", "4a", 0, 0, 0], ["Te", "4c", 0, 0.1026, 0.25], ["Se", "8f", 0, 0.3639, 0.0729]], "relaxed_in": "r²SCAN+rVV10", "starting_structure": "a calculated one from the Open Quantum Materials Database"}, "values": {"refractive_index_at_long_wavelengths": 2.59, "electronic_permittivity": 6.71, "refractive_index_at_589_nm": 2.85, "refractive_index_at_589_nm_by_polarisation": {"along a": 2.89, "along b": 2.82, "along c": 2.85}, "birefringence_at_long_wavelengths": 0.041, "birefringence_at_589_nm": 0.068, "abbe_number": null, "onset_of_direct_absorption_at_1_per_μm_eV": 2.59, "onset_above_band_gap_eV": 0.62, "onset_of_direct_absorption_at_10_per_μm_eV": 3.19, "direct_absorption_at_589_nm_per_μm": 0.074, "efficiency_of_an_ideal_solar_cell_0.5_μm_thick_by_direct_absorption_percent": 10.9}, "ground_state": {"method": "r²SCAN+rVV10", "program": "dft", "energy_above_hull_meV_per_atom": 76, "magnetic_order": "none"}, "notes_on_the_results": {"notes": ["Every transition is moved up by 0.34 eV, which makes the least direct gap 2.01 eV, as in HSE06. The band gap in HSE06 is 1.97 eV, and without phonons nothing is absorbed between the two.", "The transition across r²SCAN+rVV10's least direct gap, at the zone-boundary point k = (0, 1, 0), is weak: its Kane energy 2|p|²/m is 0.02 eV, as a mean over polarisations (0.07 along a, 0.00 along b and 0.00 along c). The first transition at that point whose mean Kane energy is 1 eV or more lies 1.37 eV higher.", "Direct absorption that is under 1 per μm, but can still matter in a thick piece, begins at the least direct gap of 2.01 eV.", "Some polarisation reaches 1 per μm at 2.22 eV, and at 2.85 eV all of them do, a spread of 0.63 eV. By axis, it is first reached at 2.22 eV along a, 2.57 eV along b and 2.85 eV along c.", "Up to 9 eV, the mean ε₂, smoothed, has peaks of 11 at 4.1 eV, 8.4 at 5.1 eV and 8.3 at 6.1 eV.", "Light of 589 nm lies above the direct gap, so the index there is the real part of a complex one, which we haven't tested and which can change fast with the wavelength. The mean index rises by 0.2487 from 656 to 486 nm, for an Abbe number of 7.5, which doesn't count, since the crystal absorbs at or near those wavelengths.", "Sunlight (AM1.5G) offers 15.2 mA/cm² above the band gap of 1.97 eV, of which a film 500 nm thick on a mirror, with no reflection at its front, absorbs 7.2. With only the radiative loss of a perfect absorber with that gap, a film's efficiency would be 10.9%.", "Spin–orbit coupling, which is left out, narrows the least direct gap by 0.13 eV, and may move the onsets by as much."]}, "run_times": {"this_property": ["HSE06 single point with band energies (12 atoms, 24 k-points, bands at 2 k-points): 30 s on 16 vCPUs (AMD EPYC).", "r²SCAN+rVV10 single point with independent-particle optics, 2 runs (12 atoms, 81 k-points): 48 s (1 k-point for the optics, 57 empty bands) and 15 min (98 empty bands) on 4 vCPUs (AMD EPYC).", "Together these used 71 vCPU-minutes."]}}